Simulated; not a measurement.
{"formula": "BaMgGe", "space_group": "P6_3/mmc", "property": "electric field gradients and quadrupole couplings", "method": {"name": "r²SCAN", "program": "dft", "known_error": "In our tests on 74 crystals, 83 quadrupole couplings of various elements lay typically 10% from the measured ones, and within 25% four times in five, though small ones can be far off."}, "notes": ["The gradients are for atoms at rest. Vzz is the tensor's principal value of largest size. A coupling is the size of eQVzz/h, for the isotope's tabulated quadrupole moment Q (Stone, IAEA, INDC(NDS)-0833, 2021)."], "caution": "The crystal's structure or ground state is in some doubt; see the notes after the results.", "values": {"sites": {"Ba": {"Vzz_1e21_V_per_m2": -2.73, "asymmetry": 0.0, "isotope": "137Ba", "quadrupole_coupling_size_MHz": 15.6, "highest_NQR_line_MHz": 7.8}, "Mg": {"Vzz_1e21_V_per_m2": 3.58, "asymmetry": 0.0, "Vzz_axis": "along c", "isotope": "25Mg", "quadrupole_coupling_size_MHz": 17.2, "highest_NQR_line_MHz": 5.17}, "Ge": {"Vzz_1e21_V_per_m2": 0.43, "asymmetry": 0.0, "isotope": "73Ge", "quadrupole_coupling_size_MHz": 2.06, "highest_NQR_line_MHz": 0.343}}}, "structure": {"cell": {"a": 4.722, "c": 9.612}, "sites": [["Ba", "2a", 0, 0, 0], ["Mg", "2c", "1/3", "2/3", 0.25], ["Ge", "2d", "1/3", "2/3", 0.75]], "relaxed_in": "r²SCAN", "starting_structure": "a calculated one from the Alexandria database"}, "ground_state": {"method": "r²SCAN", "program": "dft", "energy_above_hull_meV_per_atom": 89, "magnetic_order": "none"}, "notes_on_the_results": {"notes": ["The remaining notes are on the crystal's structure and ground state.", "The crystal lies 89 meV per atom above another structure of this formula, a measured one (COD 9008328) in space group P4/nmm.", "In r²SCAN, a gap as narrow as this crystal's is often half the real one, or less."]}, "run_times": {"this_property": ["r²SCAN single point with electric field gradients (6 atoms, 256 k-points): 12 s on 4 vCPUs (Intel Xeon)."]}}